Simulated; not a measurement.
{"formula": "K2Cd2Te2S", "space_group": "C2/m", "property": "spin–orbit splittings at the band edges", "method": {"name": "r²SCAN with spin–orbit coupling", "program": "dft", "known_error": "In our tests on 11 semiconductors with no atom heavier than tellurium, r²SCAN's split-off energies were typically 5% under the measured ones (in Carrier and Wei, arXiv:cond-mat/0403409), while its gaps are usually too narrow, and its spin splittings have had only one test against measurement (Sakano et al., arXiv:1205.3005)."}, "notes": ["The bands, and so the gap, were made self-consistent with spin–orbit coupling, with no atom moved.", "The crystal has an inversion, which with time reversal keeps every level twofold, so no band's spins are split.", "The remaining notes are on the crystal's structure and ground state.", "The gap in r²SCAN+rVV10 is typically 20 to 30% too narrow, by our tests.", "With spin–orbit coupling a gap in r²SCAN+rVV10 is usually too narrow, so it needn't be nearer the real one than the gap without."], "structure": {"cell": {"a": 14.472, "b": 4.523, "c": 8.132, "beta": 121.36}, "sites": [["K", "4i", 0.4449, 0, 0.6963], ["Cd", "4i", 0.1903, 0, 0.0796], ["Te", "4i", 0.1827, 0, 0.7112], ["S", "2a", 0, 0, 0]], "relaxed_in": "r²SCAN+rVV10", "starting_structure": "a calculated one from the Alexandria database"}, "values": {"r²SCAN_gap_without_the_coupling_eV": 2.11, "r²SCAN_gap_with_the_coupling_eV": 1.94, "valence_top_at": "Γ", "conduction_bottom_at": "Γ", "valence_split_off_energy_eV": 0.55, "valence_spin_splitting_meV": 0, "valence_spin_splitting_coefficient_α_eV_Å": 0, "conduction_spin_splitting_meV": 0, "conduction_spin_splitting_coefficient_α_eV_Å": 0}, "ground_state": {"method": "r²SCAN+rVV10", "program": "dft", "energy_above_hull_meV_per_atom": 4, "magnetic_order": "none"}, "notes_on_the_results": {"notes": ["Without the coupling, the valence edge at Γ has three levels within 143 meV. With it, the second pair of levels there lies 90 meV lower than the first, and the third 608 meV lower. That fits one threefold level which the crystal field has split, with a split-off energy of 553 meV, though the levels' orbitals weren't examined.", "Without the coupling, the conduction edge isn't a threefold level that lies clear of the other bands, so it gets no split-off energy."]}, "run_times": {"this_property": ["r²SCAN single point, 2 runs (7 atoms): 11 s (45 k-points) and 25 s (189 k-points) on 4 vCPUs (Intel Xeon).", "r²SCAN single point with band energies, 4 runs (7 atoms, 45 k-points): from 12 s (bands at 10 k-points) to 24 s (bands at 100 k-points) on 4 vCPUs (Intel Xeon), summing to 66 s.", "r²SCAN+SOC single point with band energies (7 atoms, 45 k-points, with a search for the band edges over many further k-points): 8 s on 16 vCPUs (Intel Xeon).", "Together these used 8.9 vCPU-minutes."]}}